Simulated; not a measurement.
{"formula": "CsOsO3N", "space_group": "Pnma", "property": "electronic permittivity and Born charges", "method": {"name": "HSE06 perturbation theory, with the ions held, on the structure from r²SCAN", "program": "dft", "known_error": "In our tests of HSE06 on 19 crystals without moments, the electronic permittivity was typically 2% from the measured one, and at worst 35% too low."}, "notes": ["The indices and the reflectance, at normal incidence, hold well below the gap and above the vibrations, and the polarisability is by Clausius and Mossotti's relation. A single permittivity is a mean over directions, and the single index and the reflectance follow from the mean electronic permittivity. The principal indices are listed lowest first, and the birefringence is their spread.", "Tensors have x along a and y in the plane of a and b, and a Born tensor is that of the atom at its site's listed position, with a row for each direction of the field. An element's sites are numbered in the structure's order.", "The structure's stability wasn't tested in HSE06.", "The values leave out spin–orbit coupling.", "The remaining notes are on the crystal's structure and ground state.", "The gap in r²SCAN is typically 20 to 30% too narrow, by our tests."], "values": {"electronic_permittivity": 2.72, "refractive_index": 1.65, "principal_refractive_indices": [1.633, 1.651, 1.665], "birefringence": 0.033, "reflectance_below_the_gap": 0.06, "electronic_polarisability_Å3_per_formula_unit": 10.8, "electronic_permittivity_tensor": [[2.77, 0, 0], [0, 2.67, 0], [0, 0, 2.72]], "born_charges_e": [{"site": "Cs", "mean": 1.47, "tensor": [[1.47, 0, -0.06], [0, 1.44, 0], [-0.18, 0, 1.49]]}, {"site": "Os", "mean": 2.69, "tensor": [[2.48, 0, 0.27], [0, 2.93, 0], [0.29, 0, 2.66]]}, {"site": "O1", "mean": -1.08, "tensor": [[-1.64, 0, 0.97], [0, -0.47, 0], [0.8, 0, -1.13]]}, {"site": "O2", "mean": -1.15, "tensor": [[-0.54, -0.18, 0.07], [-0.08, -1.76, 0.79], [0.03, 0.88, -1.14]]}, {"site": "N", "mean": -0.78, "tensor": [[-1.23, 0, 0.46], [0, -0.38, 0], [0.5, 0, -0.74]]}]}, "structure": {"cell": {"a": 8.431, "b": 7.274, "c": 8.076}, "sites": [["Cs", "4c", 0.1343, 0.25, 0.1568], ["Os", "4c", 0.1219, 0.25, 0.6601], ["O", "4c", 0.4655, 0.25, 0.9807], ["O", "8d", 0.12, 0.0537, 0.7837], ["N", "4c", 0.2918, 0.25, 0.5519]], "relaxed_in": "r²SCAN", "starting_structure": "a measured one from the Crystallography Open Database"}, "ground_state": {"method": "r²SCAN", "program": "dft", "energy_above_hull_meV_per_atom": 112, "magnetic_order": "none"}, "run_times": {"this_property": ["HSE06 single point (24 atoms, 8 k-points): 15 s on 16 vCPUs (AMD EPYC).", "HSE06 DFPT permittivity and Born charges with their ground state (24 atoms, 8 k-points, further k-points of its own for the field's response): 2.0 min on 16 vCPUs (Intel Xeon).", "Together these used 35 vCPU-minutes."]}}